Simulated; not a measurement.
{"series": "Ge adatoms on metals' bcc (100) faces", "what_changes": "the substrate's metal", "about": "These values are gathered from the members' own records, and the series may have further members that aren't given here. A pair of members is compared in the methods that have both. The methods disagree on it if two put it in opposite orders, each by more than any stated margin, and it's otherwise too close to tell if one is within that margin. Signs are counted likewise. A percentage is null where the mean size is within the margin. Agreement between methods doesn't show that they're right.", "quantities": [{"quantity": "barrier for hopping, in the easiest direction, in eV", "methods_and_checks": ["Plane-wave PAW in the DFT code. Sites and paths were searched on a learned potential that was corrected to each member's first method, and were converged in every semilocal one, while any hybrid's values are single points. A barrier for hopping is the highest saddle on the lowest route that was found from the adatom's lowest site to a copy of it, less that site's energy. On flat faces, mostly of metals, r²SCAN+rVV10's barriers have a median error of 26% against 87 measurements, which misses our mark of 20%."], "members": [{"member": "Fe(100)", "RPBE": 0.906, "r²SCAN+rVV10": 1.268}, {"member": "Mo(100)", "note": "Its own record lists a doubt.", "PBEsol": 1.457, "r²SCAN+rVV10": 1.561, "RPBE": 1.392}, {"member": "Ta(100)", "r²SCAN+rVV10": 2.188, "PBEsol": 2.074, "RPBE": 1.885}, {"member": "W(100)", "note": "Its own record lists a doubt.", "r²SCAN+rVV10": 1.756, "PBEsol": 1.704, "RPBE": 1.489}], "agreement": {"margin": 0.02, "r²SCAN+rVV10 against RPBE": {"on_each_member's_sign": {"agree": 4, "disagree": 0}, "on_each_pair's_order": {"agree": 6, "disagree": 0}, "mean_difference": 0.275, "mean_absolute_difference_as_percent_of_the_mean_size": 19.4, "mean_absolute_difference_in_changes_between_members_as_percent_of_their_mean_size": 20.3}, "PBEsol against RPBE": {"on_each_member's_sign": {"agree": 3, "disagree": 0}, "on_each_pair's_order": {"agree": 3, "disagree": 0}, "mean_difference": 0.156, "mean_absolute_difference_as_percent_of_the_mean_size": 9.8, "mean_absolute_difference_in_changes_between_members_as_percent_of_their_mean_size": 30.4}}}, {"quantity": "barrier for exchange with a surface atom, in eV", "methods_and_checks": ["Plane-wave PAW in the DFT code. Sites and paths were searched on a learned potential that was corrected to each member's first method, and were converged in every semilocal one, while any hybrid's values are single points. In an exchange the adatom takes a surface atom's place, and that atom becomes the adatom. On flat faces, mostly of metals, r²SCAN+rVV10's barriers have a median error of 26% against 87 measurements, which misses our mark of 20%."], "members": [{"member": "Fe(100)", "RPBE": 0.827, "r²SCAN+rVV10": 1.209}, {"member": "Mo(100)", "note": "Its own record lists a doubt.", "PBEsol": 1.85, "r²SCAN+rVV10": 1.96, "RPBE": 1.762}, {"member": "Ta(100)", "r²SCAN+rVV10": 2.526, "PBEsol": 2.373, "RPBE": 2.28}], "agreement": {"margin": 0.02, "r²SCAN+rVV10 against RPBE": {"on_each_member's_sign": {"agree": 3, "disagree": 0}, "on_each_pair's_order": {"agree": 3, "disagree": 0}, "mean_difference": 0.275, "mean_absolute_difference_as_percent_of_the_mean_size": 17.0, "mean_absolute_difference_in_changes_between_members_as_percent_of_their_mean_size": 12.7}, "PBEsol against RPBE": {"on_each_member's_sign": {"agree": 2, "disagree": 0}, "on_each_pair's_order": {"agree": 1, "disagree": 0}, "mean_difference": 0.0905, "mean_absolute_difference_as_percent_of_the_mean_size": 4.5, "mean_absolute_difference_in_changes_between_members_as_percent_of_their_mean_size": 1.0}}}, {"quantity": "adsorption energy, in eV", "methods_and_checks": ["Plane-wave PAW in the DFT code. Sites and paths were searched on a learned potential that was corrected to each member's first method, and were converged in every semilocal one, while any hybrid's values are single points. An adsorption energy is from the clean slab and the free atom, and is negative where the atom binds. Against 26 measured adsorption energies of metal atoms, nearly all on metals, r²SCAN+rVV10's median error is 26% (0.53 eV; always guessing the measured median gives 15%), and it binds too strongly in 21. That misses our mark of 10%."], "members": [{"member": "Fe(100)", "RPBE": -4.448, "r²SCAN+rVV10": -5.22}, {"member": "Mo(100)", "note": "Its own record lists a doubt.", "PBEsol": -6.461, "r²SCAN+rVV10": -6.287, "RPBE": -5.39}, {"member": "Ta(100)", "r²SCAN+rVV10": -6.411, "PBEsol": -6.361, "RPBE": -5.415}, {"member": "W(100)", "note": "Its own record lists a doubt.", "r²SCAN+rVV10": -6.512, "PBEsol": -6.487, "RPBE": -5.467}], "agreement": {"margin": 0.02, "all methods": {"on_each_member's_sign": {"agree": 4, "disagree": 0}, "on_each_pair's_order": {"agree": 5, "disagree": 1}}, "r²SCAN+rVV10 against RPBE": {"on_each_member's_sign": {"agree": 4, "disagree": 0}, "on_each_pair's_order": {"agree": 6, "disagree": 0}, "mean_difference": -0.927, "mean_absolute_difference_as_percent_of_the_mean_size": 17.9, "mean_absolute_difference_in_changes_between_members_as_percent_of_their_mean_size": 29.8}, "PBEsol against RPBE": {"on_each_member's_sign": {"agree": 3, "disagree": 0}, "on_each_pair's_order": {"agree": 2, "disagree": 1}, "mean_difference": -1.01, "mean_absolute_difference_as_percent_of_the_mean_size": 18.7, "mean_absolute_difference_in_changes_between_members_as_percent_of_their_mean_size": 162.3}}}]}